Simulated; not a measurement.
{"material": "amorphous SiO₂/largely crystalline HfO₂ with an oxide layer of 75% U and 25% Yb", "family": "dipole layers between amorphous silica and largely crystalline hafnia", "design": {"dopant": "U", "codopant": "Yb", "share": 25}, "added_cations_1e14_per_cm2": {"U": 5.44, "Yb": 1.81}, "method": "Learned potentials made this structure. NEP89 quenched the two films, and PET-MAD relaxed them, and then, with every mass set to 25 u, melted the middle of the stack at 5000 K, held it at 3200 K for 4.5 ps, cooled it to 1400 K in 9 ps and then to 100 K, and relaxed it. r²SCAN in VASP at 420 eV (PAW, Γ point, dipole correction) then relaxed it for up to 12 steps, towards 0.12 eV/Å. Atoms tagged 0 stayed where the potentials put them, and those tagged 2 moved as one body. A threshold shift is the vacuum step of a blank, which is the same stack with a layer of HfO₂, less this stack's. The learned potential is poor for open 4f shells, so it melted Lu in place of Yb, and only the DFT relaxation tells the two apart. There Yb is trivalent, with its 4f electrons held in the core, so their levels are left out of the gap. Our DFT code has no PAW file of Eu, Gd or Yb with 4f in the core, so VASP calculated these cells. The undoped ones are our DFT code's.", "check_against_measurements": "This method missed its check: for six elements, differences between mean shifts were 0.32 V off, where 0.25 was allowed and predicting no change gives 0.44. That supports a large change's direction, and not its size. The other quantities are unchecked. No measured shift was compared for U. No measured shift was compared for Yb.", "limits": "There is no silicon channel, gate metal or fixed charge, and the layer was put at the interface by hand. The potentials have no explicit long-range electrostatics. PET-MAD's energies favour large dipoles more than r²SCAN's do, so it probably exaggerates differences between layers. The slab's free faces can set its gap. The melt's height is fixed by an assumed volume for each oxide, which the added thickness mostly repeats.", "note": "This is one small glass. Its step scatters from glass to glass by 0.6 to 1.2 V, depending on the layer, so only the mean of many is a prediction. A state's shares are of its weight inside VASP's PAW spheres, and another division would give other shares.", "zero_of_the_shifts": "The blank only adds HfO₂ to HfO₂, which should shift nothing, yet its vacuum step lies 0.26 ± 0.05 V from that of the stack with no layer, for an unknown cause. So the zero of these shifts is unsure by about that much, and those from the blank were mostly more negative than the measured ones. This layer's mean shift is negative from the blank and positive from the stack with no layer, so the calculation doesn't show which way it moves a threshold.", "threshold_shift_of_all_cells_V": {"mean": -0.079, "standard_error": 0.065, "cells": 127, "mean_from_the_stack_with_no_layer": 0.186}, "r2SCAN": {"vacuum_step_hafnia_less_silica_eV": -1.21, "slab_gap_eV": 0.892, "highest_filled_state_shares": {"O": 0.94, "Si": 0.0, "Hf": 0.06, "U": 0.0, "Yb": 0.0}, "lowest_empty_state_shares": {"O": 0.04, "Si": 0.0, "Hf": 0.01, "U": 0.95, "Yb": 0.0}, "threshold_shift_V": -0.155, "largest_force_left_eV_per_angstrom": 0.211, "dopants": {"U": {"effective_coordination_number": 4.54, "oxygen_bond_angstrom": 2.021, "share_of_its_oxygens_on_Si": 0.12, "share_of_its_oxygens_on_Hf": 0.52}, "Yb": {"effective_coordination_number": 5.53, "oxygen_bond_angstrom": 2.211, "share_of_its_oxygens_on_Si": 0.22, "share_of_its_oxygens_on_Hf": 0.56}}, "Si_O_Si_bridges": 46, "oxygens_on_one_Si": 5, "O_O_bonds": 0}, "structure_from_the_learned_potentials": {"cell_angstrom": [10.5, 10.5, 30.0], "elements": "O O O O O Si Si O Si Si Si Si O O O O O O Si O O O Si O Si Si O Si Si O O O O O O Si O O O O Si O O O O Si Si Si O O O Si Si Si O O O O O O O Si O O O Si O O Si Si O O Hf O O O Hf Hf O O O O Hf O O Hf O O Hf O Hf O O O Hf O O O O O Hf Hf O O O O O O O Hf O O O O O O O Hf Hf Hf Hf O O O O O Hf O O Hf Hf O O Hf Hf O O Hf Hf O Hf Hf O O O O O O O U O U O O O O O O O O Yb Yb O U O O O U O O U O U", "tags": "00011101110100101100001110110011101000110001010010101100001001111000111112211211212111211122221112222112222221121112112221112222221211211211122111111111111111111111111111111", "positions_angstrom": [[0.65, 7.372, 8.56], [7.923, 1.244, 8.788], [8.606, 9.774, 5.775], [4.601, 0.743, 12.477], [2.864, 9.442, 10.597], [7.96, 6.668, 9.913], [7.054, 9.508, 6.218], [6.64, 7.158, 10.7], [8.198, 2.811, 9.125], [6.132, 7.984, 11.979], [3.577, 5.791, 7.15], [2.97, 8.11, 11.592], [9.646, 9.429, 8.083], [1.666, 3.479, 5.223], [9.011, 7.873, 10.073], [0.365, 2.667, 7.321], [0.63, 5.11, 10.106], [2.61, 6.704, 10.846], [6.63, 6.561, 6.953], [2.725, 1.775, 6.845], [2.504, 6.864, 6.551], [7.392, 6.573, 8.398], [3.918, 1.558, 13.715], [7.632, 6.552, 16.579], [7.138, 3.333, 11.748], [6.426, 0.661, 8.526], [5.707, 0.514, 9.987], [9.938, 4.23, 10.871], [10.016, 9.482, 6.515], [9.395, 3.806, 5.451], [9.613, 2.972, 9.867], [8.712, 5.377, 10.531], [6.62, 9.561, 12.038], [0.58, 0.2, 6.332], [6.875, 1.755, 12.094], [1.262, 1.297, 7.335], [8.175, 3.65, 7.764], [7.003, 2.709, 5.524], [7.001, 3.366, 10.124], [4.541, 8.016, 11.988], [0.353, 3.848, 6.175], [1.536, 0.612, 8.763], [5.041, 6.431, 7.242], [1.776, 1.348, 11.181], [3.737, 4.37, 6.404], [6.536, 5.571, 13.764], [5.783, 1.675, 5.834], [3.136, 2.977, 5.839], [0.541, 3.557, 12.063], [4.432, 2.27, 5.106], [5.888, 0.388, 16.351], [7.929, 3.869, 6.177], [2.235, 5.325, 10.073], [1.674, 0.012, 10.264], [6.676, 9.743, 7.791], [6.801, 7.912, 6.048], [5.627, 1.62, 7.468], [6.175, 0.134, 5.392], [3.684, 7.385, 16.259], [0.434, 5.36, 6.791], [0.163, 8.031, 6.098], [10.227, 8.534, 9.293], [0.386, 9.522, 10.388], [6.252, 4.426, 12.584], [2.179, 8.3, 12.967], [0.928, 6.899, 7.004], [2.892, 5.455, 8.582], [7.207, 5.324, 6.066], [5.951, 0.501, 11.611], [2.006, 2.869, 11.748], [2.795, 3.929, 10.775], [8.039, 5.173, 14.294], [2.404, 6.269, 17.383], [1.583, 0.006, 22.881], [10.328, 8.111, 24.891], [6.77, 6.226, 21.384], [8.526, 5.708, 20.599], [3.331, 1.422, 23.364], [10.318, 6.461, 21.26], [0.63, 10.13, 15.625], [6.832, 0.052, 24.836], [9.372, 8.144, 17.737], [10.329, 6.671, 23.367], [8.505, 10.199, 19.455], [5.862, 8.238, 17.2], [8.309, 1.789, 19.941], [5.079, 7.785, 23.077], [9.221, 4.22, 16.333], [5.508, 6.186, 16.932], [9.462, 2.244, 18.221], [5.08, 9.259, 24.466], [8.591, 5.257, 22.881], [3.33, 0.053, 24.837], [8.577, 7.783, 23.079], [4.1, 8.842, 18.168], [6.676, 7.113, 13.232], [6.756, 1.328, 21.2], [6.826, 8.111, 24.894], [5.08, 2.537, 23.074], [6.831, 5.302, 24.836], [5.08, 4.008, 24.464], [1.716, 0.714, 20.472], [0.919, 0.446, 18.45], [10.333, 5.302, 24.841], [3.33, 5.304, 24.839], [3.331, 8.113, 24.892], [8.591, 0.005, 22.881], [1.582, 5.256, 22.882], [10.332, 0.051, 24.839], [1.562, 7.028, 20.481], [10.138, 0.997, 21.121], [8.58, 2.534, 23.079], [1.817, 5.332, 19.27], [2.733, 9.827, 16.978], [8.644, 10.416, 16.536], [1.579, 7.784, 23.08], [6.694, 1.719, 18.714], [3.156, 3.483, 18.876], [3.328, 6.673, 23.366], [6.828, 6.672, 23.367], [1.58, 9.258, 24.466], [3.784, 4.796, 17.328], [3.469, 1.477, 21.198], [1.542, 2.638, 19.817], [5.085, 0.01, 22.881], [10.332, 2.861, 24.888], [8.58, 9.257, 24.466], [6.828, 2.863, 24.89], [1.583, 2.534, 23.077], [1.582, 4.007, 24.466], [9.291, 9.453, 21.08], [3.332, 2.862, 24.89], [4.202, 6.882, 18.739], [5.089, 0.86, 20.011], [6.829, 1.424, 23.365], [0.658, 9.025, 20.499], [0.699, 5.416, 16.894], [8.583, 4.008, 24.466], [5.057, 5.963, 20.427], [8.341, 7.865, 20.305], [7.392, 8.365, 18.57], [10.331, 1.421, 23.364], [5.081, 5.258, 22.88], [4.604, 4.142, 20.056], [9.474, 5.6, 18.751], [9.505, 0.097, 13.08], [6.294, 3.933, 16.992], [4.864, 2.32, 14.805], [6.638, 6.38, 18.945], [6.046, 2.148, 16.642], [8.73, 3.72, 20.288], [9.068, 0.01, 14.786], [5.518, 5.62, 14.992], [2.883, 2.675, 13.106], [1.62, 3.069, 17.331], [5.779, 9.532, 19.33], [0.025, 5.274, 14.368], [3.361, 6.821, 21.245], [4.197, 1.862, 18.298], [1.957, 7.88, 18.645], [1.895, 1.304, 16.183], [2.518, 8.83, 14.92], [8.073, 2.087, 14.824], [0.559, 9.231, 17.616], [1.05, 7.72, 16.243], [3.058, 0.468, 14.57], [3.326, 10.072, 19.65], [10.439, 3.924, 18.271], [8.709, 3.595, 12.17], [9.23, 8.164, 14.878], [9.414, 6.452, 15.824], [0.232, 2.088, 14.9], [9.484, 3.536, 14.332]]}, "structure_after_r2SCAN": {"cell_angstrom": [10.5, 10.5, 30.0], "elements": "O O O O O Si Si O Si Si Si Si O O O O O O Si O O O Si O Si Si O Si Si O O O O O O Si O O O O Si O O O O Si Si Si O O O Si Si Si O O O O O O O Si O O O Si O O Si Si O O Hf O O O Hf Hf O O O O Hf O O Hf O O Hf O Hf O O O Hf O O O O O Hf Hf O O O O O O O Hf O O O O O O O Hf Hf Hf Hf O O O O O Hf O O Hf Hf O O Hf Hf O O Hf Hf O Hf Hf O O O O O O O U O U O O O O O O O O Yb Yb O U O O O U O O U O U", "tags": "00011101110100101100001110110011101000110001010010101100001001111000111112211211212111211122221112222112222221121112112221112222221211211211122111111111111111111111111111111", "positions_angstrom": [[0.65, 7.372, 8.56], [7.923, 1.244, 8.788], [8.606, 9.774, 5.775], [4.548, 0.783, 12.395], [2.882, 9.445, 10.548], [7.937, 6.689, 9.912], [7.054, 9.508, 6.218], [6.602, 7.196, 10.674], [8.194, 2.807, 9.105], [6.093, 8.01, 11.956], [3.577, 5.791, 7.15], [2.949, 8.115, 11.535], [9.646, 9.429, 8.083], [1.666, 3.479, 5.223], [9.001, 7.877, 10.081], [0.365, 2.667, 7.321], [0.614, 5.134, 10.11], [2.629, 6.692, 10.822], [6.63, 6.561, 6.953], [2.725, 1.775, 6.845], [2.504, 6.864, 6.551], [7.392, 6.573, 8.398], [3.876, 1.562, 13.645], [7.627, 6.426, 16.393], [7.088, 3.338, 11.684], [6.426, 0.661, 8.526], [5.679, 0.513, 9.964], [9.911, 4.253, 10.838], [10.016, 9.482, 6.515], [9.395, 3.806, 5.451], [9.604, 2.985, 9.849], [8.679, 5.394, 10.546], [6.575, 9.585, 12.029], [0.58, 0.2, 6.332], [6.82, 1.776, 12.062], [1.262, 1.297, 7.335], [8.175, 3.65, 7.764], [7.003, 2.709, 5.524], [6.976, 3.37, 10.069], [4.498, 8.036, 12.033], [0.353, 3.848, 6.175], [1.536, 0.612, 8.763], [5.041, 6.431, 7.242], [1.75, 1.329, 11.187], [3.737, 4.37, 6.404], [6.536, 5.578, 13.675], [5.783, 1.675, 5.834], [3.136, 2.977, 5.839], [0.486, 3.529, 12.043], [4.432, 2.27, 5.106], [5.942, 0.342, 16.216], [7.929, 3.869, 6.177], [2.223, 5.324, 10.056], [1.671, 0.004, 10.249], [6.676, 9.743, 7.791], [6.801, 7.912, 6.048], [5.627, 1.62, 7.468], [6.175, 0.134, 5.392], [3.693, 7.362, 16.12], [0.434, 5.36, 6.791], [0.163, 8.031, 6.098], [10.218, 8.529, 9.291], [0.398, 9.502, 10.387], [6.222, 4.46, 12.49], [2.076, 8.309, 12.86], [0.928, 6.899, 7.004], [2.892, 5.455, 8.582], [7.207, 5.324, 6.066], [5.916, 0.517, 11.574], [1.961, 2.856, 11.724], [2.751, 3.915, 10.76], [8.049, 5.18, 14.19], [2.445, 6.209, 17.209], [1.706, -0.065, 22.614], [10.451, 8.041, 24.624], [6.902, 6.131, 21.132], [8.647, 5.664, 20.37], [3.454, 1.352, 23.097], [10.415, 6.425, 21.01], [0.69, 10.034, 15.451], [6.955, -0.018, 24.569], [9.357, 8.063, 17.513], [10.452, 6.6, 23.1], [8.609, 10.126, 19.228], [5.921, 8.173, 16.998], [8.444, 1.701, 19.722], [5.202, 7.715, 22.81], [9.208, 4.173, 16.244], [5.538, 6.099, 16.807], [9.546, 2.156, 17.985], [5.203, 9.188, 24.199], [8.714, 5.187, 22.615], [3.453, -0.017, 24.57], [8.7, 7.713, 22.813], [4.159, 8.788, 17.95], [6.656, 7.135, 13.196], [6.886, 1.266, 20.952], [6.949, 8.041, 24.627], [5.203, 2.466, 22.807], [6.954, 5.231, 24.569], [5.203, 3.938, 24.198], [1.825, 0.624, 20.286], [0.986, 0.383, 18.229], [10.456, 5.232, 24.574], [3.453, 5.233, 24.572], [3.454, 8.043, 24.625], [8.714, -0.065, 22.615], [1.705, 5.185, 22.615], [10.455, -0.019, 24.572], [1.667, 6.977, 20.275], [10.225, 0.913, 20.87], [8.703, 2.464, 22.812], [1.856, 5.267, 19.075], [2.753, 9.777, 16.816], [8.842, 10.372, 16.436], [1.702, 7.713, 22.814], [6.806, 1.665, 18.514], [3.22, 3.438, 18.724], [3.452, 6.603, 23.099], [6.951, 6.602, 23.1], [1.703, 9.188, 24.2], [3.804, 4.746, 17.178], [3.587, 1.416, 20.97], [1.656, 2.516, 19.64], [5.208, -0.061, 22.614], [10.455, 2.791, 24.622], [8.704, 9.187, 24.199], [6.951, 2.792, 24.623], [1.706, 2.464, 22.81], [1.706, 3.937, 24.199], [9.372, 9.365, 20.865], [3.455, 2.791, 24.624], [4.257, 6.844, 18.552], [5.179, 0.801, 19.819], [6.952, 1.354, 23.099], [0.722, 8.97, 20.241], [0.775, 5.338, 16.639], [8.706, 3.937, 24.199], [5.153, 5.918, 20.232], [8.425, 7.794, 20.075], [7.402, 8.334, 18.403], [10.454, 1.35, 23.098], [5.204, 5.188, 22.613], [4.685, 4.119, 19.846], [9.527, 5.621, 18.484], [9.524, 0.091, 12.898], [6.314, 3.926, 16.906], [4.812, 2.303, 14.762], [6.679, 6.35, 18.734], [6.096, 2.123, 16.516], [8.981, 3.66, 19.978], [9.185, -0.022, 14.637], [5.501, 5.572, 14.884], [2.819, 2.686, 13.1], [1.663, 3.046, 17.2], [5.848, 9.483, 19.132], [0.02, 5.127, 14.215], [3.462, 6.766, 21.013], [4.289, 1.838, 18.11], [1.998, 7.828, 18.449], [1.911, 1.263, 16.079], [2.56, 8.79, 14.782], [8.086, 2.071, 14.673], [0.535, 9.17, 17.469], [1.035, 7.675, 16.105], [3.045, 0.432, 14.462], [3.415, 10.015, 19.444], [10.458, 3.881, 18.075], [8.657, 3.576, 12.125], [9.223, 8.095, 14.757], [9.435, 6.407, 15.752], [0.165, 1.927, 14.826], [9.473, 3.484, 14.204]]}, "run_times": ["melt and quench of 2 cells with the learned potential PET-MAD, 64 runs (173 atoms): 2,969 to 5,810 s each on 4 vCPUs (AMD EPYC, Intel Xeon).", "r²SCAN relaxation in VASP, 127 runs (173 atoms): 1,730 to 6,597 s each on 16 vCPUs (AMD EPYC, Intel Xeon).", "HSE06 single point in VASP, 4 runs (173 atoms): 1,782 to 3,195 s each on 16 vCPUs (AMD EPYC, Intel Xeon).", "r²SCAN relaxation in VASP, with no result as it passed its time limit: 24,004 s on 16 vCPUs (Intel Xeon)."]}